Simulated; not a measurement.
{"formula": "NdN", "space_group": "Fm-3m", "property": "surface energy and band edges", "of": {"face": "(3 1 1)", "termination": "half a plane of Nd, with N at 0.78 Å beneath it as cut"}, "method": {"name": "r²SCAN on a slab, with HSE06 for the band edges that are marked so", "program": "our DFT code", "known_error": "In our tests on ten faces, ionisation energies were on average 0.4 eV off in HSE06 and 0.8 in r²SCAN, and up to 1.1 and 1.7 too low (MgO), and seven faces' affinities 0.3 and 0.4 eV off on average, and up to 0.9 and 1.2; the surface energy is untested."}, "notes": ["The cut leaves half of one plane on each side, and a face that ends in a whole plane can have very different values.", "The cut breaks 22.7 Nd–N (2.58 Å) bonds per nm², for the two new faces together.", "The band edges leave out the 4f levels of Nd, which may really lie in the gap and set the ionisation energy or the affinity.", "The slab is bare and stoichiometric. A learned potential (PET-OMat) chose its cut and starting positions, from which r²SCAN relaxed it, with its middle held. A reconstruction may have been missed.", "The remaining notes are on the crystal's structure and ground state.", "Nd is calculated as trivalent, with its 4f electrons held in the core, so their moment and levels are left out. Its PAW file is pslibrary's, regenerated with an added f projector that was set by agreement with VASP."], "caution": "The crystal's structure or ground state is in some doubt; see the notes after the results.", "structure": {"cell": {"a": 5.156}, "sites": [["Nd", "4a", 0, 0, 0], ["N", "4b", 0.5, 0.5, 0.5]], "relaxed_in": "r²SCAN", "starting_structure": "a measured one from the Crystallography Open Database", "slab": {"atoms": 56, "thickness_A": 21.8, "surface_cell": {"a": 6.32, "b": 7.29, "gamma": 73.2}}}, "values": {"surface_energy_J_per_m2": 1.38, "ionisation_energy_eV": 2.42, "electron_affinity_eV": 2.3, "ionisation_energy_hse06_eV": 2.66, "electron_affinity_hse06_eV": 2.08, "gap_at_face_eV": 0.12, "tensile_surface_stress_averaged_over_directions_N_per_m": 0.3, "outer_atoms_move_out_from_slab_middle_A": {"Nd": -0.11}}, "ground_state": {"method": "r²SCAN", "program": "our DFT code", "energy_above_hull_meV_per_atom": 0, "magnetic_order_without_4f_moments": "none"}, "notes_on_the_results": {"notes": ["The remaining notes are on the crystal's structure and ground state.", "In r²SCAN, a gap as narrow as this crystal's is often half the real one, or less."]}, "run_times": {"this_property": ["The learned potential PET-OMat, first guess at the structure, which DFT may not use (2 atoms): 10 s on 4 vCPUs (AMD EPYC).", "The learned potential PET-OMat, screening and relaxations of candidate slabs, 3 runs (at most 128 atoms): from 27 s (1 face) to 32 s (7 faces) on 16 vCPUs, summing to 88 s.", "Our DFT code, r²SCAN relaxation in a fixed cell (12 atoms, 49 k-points, cell with vacuum, 4 steps): 14 s on 4 vCPUs (AMD EPYC).", "Our DFT code, r²SCAN relaxation in a fixed cell, 8 runs (cell with vacuum): from 12 s (16 atoms, 49 k-points, 4 steps) to 81 s (76 atoms, 28 k-points, 2 steps) on 16 vCPUs, summing to 5.7 min.", "Our DFT code, r²SCAN single point, 8 runs: from 6 s (2 atoms, 1,080 k-points) to 28 s (28 atoms, 16 k-points, cell with vacuum) on 4 vCPUs (AMD EPYC), summing to 1.7 min.", "Our DFT code, r²SCAN single point, 9 runs: from 17 s (56 atoms, 8 k-points, cell with vacuum) to 2.0 min (76 atoms, 55 k-points, cell with vacuum) on 16 vCPUs (AMD EPYC), summing to 5.6 min.", "Our DFT code, r²SCAN single point with band energies, 4 runs (cell with vacuum): from 10 s (16 atoms, 64 k-points, bands at 23 k-points) to 2.8 min (76 atoms, 55 k-points, bands at 18 k-points) on 16 vCPUs (AMD EPYC), summing to 4.5 min.", "Our DFT code, r²SCAN single point with band energies, 2 runs (2 atoms, bands at 1 k-point): 4 s (432 k-points) and 5 s (8×8×8 k-mesh) on 4 vCPUs (AMD EPYC).", "Our DFT code, HSE06 single point with band energies, 2 runs (2 atoms, 432 k-points): 11 s (bands at 1 k-point) and 25 s (bands at 4 k-points) on 16 vCPUs (AMD EPYC).", "Our DFT code, HSE06 single point, 3 runs (cell with vacuum): from 29 s (12 atoms, 25 k-points) to 20 min (40 atoms, 9 k-points) on 16 vCPUs (AMD EPYC), summing to 29 min.", "Our DFT code, HSE06 single point, unfinished (56 atoms, 8 k-points, cell with vacuum): 5.0 h on 16 vCPUs (AMD EPYC).", "Together these used 93 vCPU-hours.", "These runs were for 4 cuts of its faces together."]}}